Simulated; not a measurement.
{"formula": "BaSrBiFeO6", "space_group": "F-43m", "property": "altermagnetism and spin splitting", "method": {"name": "r²SCAN+U (U = 2.5 eV on Fe)", "program": "dft", "known_error": "Its classing of a given order agreed with a second analysis for all 137 antiferromagnets in our tests, so it is as sure as the calculated order and structure."}, "notes": ["These values belong to the calculated collinear order, which may well not be the real one, and another order would have others.", "The values leave out spin–orbit coupling.", "The remaining notes are on the crystal's structure and ground state.", "In our tests on oxides, the gap in r²SCAN with a U missed measured ones by 0.5 eV on average, and was about as often too wide as too narrow.", "r²SCAN+U can choose the wrong magnetic order, or give one to a crystal that really has none."], "caution": "The crystal's structure or ground state is in some doubt; see the notes after the results.", "structure": {"cell": {"a": 8.191}, "sites": [["Ba", "4a", 0, 0, 0], ["Sr", "4b", 0.5, 0.5, 0.5], ["Bi", "4c", 0.25, 0.25, 0.25], ["Fe", "4d", 0.75, 0.75, 0.75], ["O", "24g", 0.5055, 0.25, 0.25]], "relaxed_in": "r²SCAN+U (U = 2.5 eV on Fe)", "starting_structure": "a calculated one from the Materials Project"}, "values": {"is_altermagnet": false, "largest_spin_moment_within_a_sphere_μB": 3.92}, "ground_state": {"method": "r²SCAN+U", "program": "dft", "energy_above_hull_meV_per_atom": 21, "magnetic_order": "antiferromagnetic"}, "notes_on_the_results": {"notes": ["In the calculated order, spins are opposed in 2/3 of the Fe–Fe pairs at 5.79 Å and in none at 8.19 Å. The real crystal's pattern can be another.", "It isn't an altermagnet, since a translation takes one spin's atoms to the other's, which makes the two spins' bands the same at every k-point. None of the orders that were searched is one.", "The remaining notes are on the crystal's structure and ground state.", "In its magnetic order, a distortion strains the crystal by up to 0.2%, which is averaged out in the structure that is given."]}}